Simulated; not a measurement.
{"formula": "TiV5Cr6", "space_group": "Immm", "property": "magnetocrystalline anisotropy and orbital moments", "method": {"name": "r²SCAN with spin–orbit coupling, in the projected form, by second variation, summed by tetrahedra, without the spins' canting", "program": "dft", "known_error": "On 20 ferromagnetic metals in our tests, given their measured structures and orders, it had the measured easy direction for 16 and the anisotropy constant within a factor of two for 10, but another order can reverse its sign. r²SCAN has no unique form for spins that can tilt. On 60 random magnets with small cells, in the DFT code but with smearing, older PAW data and coarser k-meshes, the spin–orbit part in its multicollinear form, which we trust less, differed from the projected form's by a median of 21%, and had the other sign for 6."}, "notes": ["In the calculated order, spins are opposed in all of the Cr1–V1 pairs at 2.55 Å and in all of the Cr1–V2 pairs at 2.55 Å. An element's sites are numbered as they come in the structure. The real crystal's pattern can be another.", "The anisotropy is for 0 K, and includes the dipolar energy. We haven't tested the orbital moments against measurements.", "The remaining notes are on the crystal's structure and ground state.", "r²SCAN can give a metal moments that are too large, or that the real one lacks, and can choose the wrong order."], "caution": "Some of these results are doubtful; see the notes after them.", "values": {"anisotropy_constant_MJ_per_m3": 0.0021, "anisotropy_energy_meV_per_magnetic_atom": 0.0002, "easy_axis": "b", "hard_axis": "a", "direction_is_clear_of_the_k_point_error": false, "spin_magnetisation_T": 0.4, "orbital_moments_μB": {"spins along b": {"Ti": -0.008, "V1": -0.018, "V2": -0.017, "V3": -0.016, "Cr1": -0.008, "Cr2": -0.01}, "spins along c": {"Ti": -0.008, "V1": -0.015, "V2": -0.017, "V3": -0.017, "Cr1": -0.009, "Cr2": -0.009}}}, "structure": {"cell": {"a": 4.201, "b": 5.967, "c": 12.654}, "sites": [["Ti", "2a", 0, 0, 0], ["V", "2d", 0.5, 0, 0.5], ["V", "4i", 0, 0, 0.3331], ["V", "4j", 0.5, 0, 0.1647], ["Cr", "4h", 0, 0.2409, 0.5], ["Cr", "8l", 0, 0.2537, 0.1696]], "relaxed_in": "r²SCAN", "starting_structure": "a calculated one from the Alexandria database"}, "ground_state": {"method": "r²SCAN", "program": "dft", "energy_above_hull_meV_per_atom": null, "magnetic_order": "ferrimagnetic"}, "notes_on_the_results": {"notes": ["Spin–orbit coupling is added to the collinear state by second variation. In r²SCAN the spin moments within atomic spheres are V1 −1.24, V2 −1.16, V3 −1.27, Cr1 1.85, Cr2 1.96 μB. The magnetic atoms are taken to be those of V1, V2, V3, Cr1 and Cr2.", "The easiest direction comes out as b. Spins along c cost 0.0002 meV per magnetic atom more, and along a, the hardest, 0.0048. The barrier between the first two is K = 0.0021 MJ/m³, to within about 0.0045 from the k-points and how they are summed. K is too near its error, so which direction is easier isn't settled.", "In meV per magnetic atom, the energy along c less that along b is made of −0.0004 from spin–orbit coupling in second variation with smearing, +0.0008 from removing the smearing and −0.0002 from the dipolar fields between the atoms (without a sample's shape). Half the change in each element's spin–orbit energy is Ti +0.0004, V +0.0002, Cr −0.0010. That splits what two elements cause together equally between them, and would add up to the first part if second order were exact. The shares leave out what removing the smearing adds, so they are at best a rough guide to which element causes the anisotropy.", "Orbital moments are means over a site's atoms, projected on orthogonalised (Löwdin) atomic orbitals, in second variation, and positive where parallel to the atom's spin.", "The anisotropy field 2|K|/M would be 0.0131 T and the hardness 0.13, but no field, magnetic hardness or energy product is given as a value, since K's sign isn't settled.", "The dipolar part is summed over the spin density of the run without spin–orbit coupling. It leaves out each atom's field on itself, taking an atom to be all the points that lie nearest to it.", "In its projected form, r²SCAN sees the spin density only along the direction that is being tested, so a tilt of the spins away from that direction has no exchange field. Symmetry lets the spins cant when they lie along some of these directions. The projected form leaves out the energy of that canting, which can exceed the whole anisotropy, and reverse its sign.", "The finest k-mesh has 1,944 points. The directions' energies are summed on it by tetrahedra, which have no smearing but converge more slowly with the k-mesh. The density, the spin and orbital moments and the elements' shares have a Gaussian smearing of 0.1 eV. The PAW data and the cutoff, of 528 eV, are the defaults of the DFT code.", "The remaining notes are on the crystal's structure and ground state.", "The energy above the hull isn't given."]}, "run_times": {"this_property": ["r²SCAN single point (12 atoms, 243 k-points, spin-polarised): 45 s on 4 vCPUs (Intel Xeon).", "NumPy and SciPy, dipolar sum over the spin density: 8 s on 4 vCPUs (Intel Xeon).", "r²SCAN single point with force-theorem magnetic anisotropy, continued from the converged state (12 atoms, 243 k-points, 1,944-point k-mesh for the non-self-consistent bands, spin-polarised): 7.1 min on 4 vCPUs (Intel Xeon).", "Together these used 32 vCPU-minutes."]}}